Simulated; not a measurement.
{"formula": "Sr2CeInS5", "space_group": "Cmc2_1", "property": "effective masses", "method": {"name": "r²SCAN+rVV10 without spin–orbit coupling or phonons, as the bare bands' conductivity masses, averaged over each edge's carriers at 300 K", "program": "The DFT code and BoltzTraP2 26.3.1", "known_error": "We have no test on magnets or on bands as narrow as its holes', whose masses depend strongly on the functional, and whose real carriers often hop as small polarons."}, "notes": ["A carrier's mass is the harmonic mean over directions.", "The distance to the next band is the least at one k-point, among the states within 0.1 eV of the edge.", "A density-of-states mass is that of one band with both spins which would hold as many carriers.", "Spin–orbit coupling on its heavy atoms can change the masses markedly.", "The moments are held in their order, which a real crystal may have lost at 300 K. Another order, even of nearly the same energy, can halve or double a heavy mass.", "Values are capped at 50 mₑ. A heavier mass is only rough, and the interpolation's noise can make it far too light.", "Coordinates of k are in the reciprocal axes of the conventional cell.", "The remaining notes are on the crystal's structure and ground state.", "r²SCAN leaves the 4f electron of trivalent Ce at the Fermi level, which can make an insulator a metal. A partly filled 4f shell has several states in r²SCAN, and a calculation can end in one that is up to 0.1 eV per atom above the lowest.", "Beside the open 4f shell of trivalent Ce, Eu or Yb, the gap in r²SCAN+rVV10 usually opens at the 4f levels, and was 4 to 8 times too narrow in our tests on five oxides.", "r²SCAN+rVV10 can choose the wrong magnetic order, or give one to a crystal that really has none."], "caution": "Some of these results are doubtful; see the notes after them.", "structure": {"cell": {"a": 4.105, "b": 17.385, "c": 12.589}, "sites": [["Sr", "4a", 0, 0.1111, 0], ["Sr", "4a", 0, 0.1344, 0.3834], ["Ce", "4a", 0, 0.213, 0.6767], ["In", "4a", 0, 0.4732, 0.2359], ["S", "4a", 0, 0.049, 0.6287], ["S", "4a", 0, 0.2853, 0.0232], ["S", "4a", 0, 0.3201, 0.3251], ["S", "4a", 0, 0.373, 0.6888], ["S", "4a", 0, 0.4922, 0.9211]], "relaxed_in": "r²SCAN+rVV10", "starting_structure": "a calculated one from the Alexandria database"}, "values": {"electron_mass_mₑ": 0.43, "electron_masses_by_direction_mₑ": {"along a": 0.26, "along c": 0.43, "along b": 1.2}, "electron_density_of_states_mass_mₑ": 0.4, "effective_density_of_conduction_states_at_300_K_per_cm3": 6.2e+18, "conduction_bottom_at": "Γ", "distance_to_the_next_conduction_band_of_its_spin_eV": 0.21, "distance_to_the_conduction_bottom_of_the_other_spin_eV": 0.02, "hole_mass_mₑ": "over 50", "hole_masses_by_direction_mₑ": {"along a": 19, "along c": "over 50", "along b": "over 50"}, "hole_density_of_states_mass_mₑ": 16, "effective_density_of_valence_states_at_300_K_per_cm3": 1.6e+21, "valence_top_at": "zone-boundary point k = (0.5, 0.5, 0)", "distance_to_the_next_valence_band_of_its_spin_eV": 0.0, "distance_to_the_valence_top_of_the_other_spin_eV": 1.9}, "ground_state": {"method": "r²SCAN+rVV10", "program": "dft", "energy_above_hull_meV_per_atom": 23, "magnetic_order": "ferromagnetic", "kind_of_order_is_decided_in_this_method": false}, "notes_on_the_results": {"notes": ["Holes, whose edge lies at the zone-boundary point k = (0.5, 0.5, 0): 19.3 mₑ along a, 380 along c and 24000 along b, with a harmonic mean of 55. Their density-of-states mass, that of one band with both spins which would hold as many carriers as all their valleys do, is 15.8 mₑ. Two bands of one spin meet at the edge, to within 5 meV. The other spin's edge lies about 1.90 eV lower.", "HSE06 puts the valence top at Γ, so the holes' masses may differ from these.", "The gap of these bands, 0.34 eV, is well under HSE06's, 2.00, so a light band's mass is probably too light.", "The conduction band may be cerium's 4f, which r²SCAN misplaces.", "The remaining notes are on the crystal's structure and ground state.", "The magnetic order is undecided, since the lowest states are too close to rank with confidence.", "The magnetic order is in doubt, since the runs that ranked the orders may have filled the orbitals differently."]}, "run_times": {"this_property": ["r²SCAN+rVV10 single point with band energies, 7 runs (18 atoms, 120 k-points, spin-polarised): from 3.5 min (bands at 1 k-point) to 12 min (bands at 320 k-points) on 16 vCPUs, summing to 48 min.", "BoltzTraP2, band interpolation and Boltzmann transport (18 atoms, 6 bands, 255 irreducible k-points): 11 s on 4 vCPUs (AMD EPYC).", "Together these used 13 vCPU-hours."]}}